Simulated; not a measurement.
{"formula": "RbCr3Se3", "space_group": "P6_3/m", "property": "magnetocrystalline anisotropy and orbital moments", "method": {"name": "r²SCAN with spin–orbit coupling, in the projected form, by second variation, without the spins' canting", "program": "dft", "known_error": "Our tests hardly cover such a crystal, and so don't give its error. r²SCAN has no unique form for spins that can tilt. On 60 random magnets with small cells, in the DFT code but with older PAW data and coarser k-meshes, the spin–orbit part in its multicollinear form, which we trust less, differed from the projected form's by a median of 21%, and had the other sign for 6."}, "notes": ["In the calculated order, spins are opposed in all of the Cr–Cr pairs at 2.85 Å and in none at 3.01 Å. The real crystal's pattern can be another.", "The anisotropy is for 0 K, and includes the dipolar energy. We haven't tested the orbital moments against measurements.", "The remaining notes are on the crystal's structure and ground state.", "r²SCAN can choose the wrong magnetic order, or give one to a crystal that really has none."], "caution": "Some of these results are doubtful; see the notes after them.", "values": {"anisotropy_constant_MJ_per_m3": -0.69, "anisotropy_energy_meV_per_magnetic_atom": -0.24, "easy_plane_at_right_angles_to": "c", "direction_is_clear_of_the_known_error": null, "orbital_moments_μB": {"spins along c": {"Se": 0.004}, "spins along a": {"Se": -0.001}}}, "structure": {"cell": {"a": 9.325, "c": 4.532}, "sites": [["Rb", "2c", "1/3", "2/3", 0.25], ["Cr", "6h", 0.033, 0.2005, 0.25], ["Se", "6h", 0.338, 0.2817, 0.25]], "relaxed_in": "r²SCAN", "starting_structure": "a guess, made by putting other elements into another crystal's structure, and relaxing or resizing it with learned potentials"}, "ground_state": {"method": "r²SCAN", "program": "dft", "energy_above_hull_meV_per_atom": 0, "magnetic_order": "antiferromagnetic"}, "notes_on_the_results": {"notes": ["These values may be far off, even in sign, since it is an insulator whose Cr has 4 of one spin's d orbitals, and none of the other's, over 80% full.", "Spin–orbit coupling is added to the collinear state by second variation. In r²SCAN the spin moments within atomic spheres are Cr ±3.24 μB. Without spin–orbit coupling, and on a rough k-mesh, the gap is about 0.9 eV.", "The spins come out lying in the plane at right angles to c. Along c they cost 0.244 meV per magnetic atom more, so K = −0.69 MJ/m³. In our tests on insulators semilocal functionals have missed by as much as this K, so which direction is easiest is in some doubt.", "In meV per magnetic atom, the energy along a less that along c is made of −0.156 from spin–orbit coupling in second variation and −0.088 from the dipolar fields between the atoms (without a sample's shape). Half the change in each element's spin–orbit energy is Rb +0.001, Cr −0.037, Se −0.120. That splits what two elements cause together equally between them, and would add up to the first part if second order were exact.", "Orbital moments are means over a site's atoms, projected on orthogonalised (Löwdin) atomic orbitals, in second variation, and positive where parallel to the atom's spin.", "The dipolar part is summed over the spin density of the run without spin–orbit coupling. It leaves out each atom's field on itself, taking an atom to be all the points that lie nearest to it. With touching spheres as the atoms, it would be −0.094 meV per magnetic atom, in place of −0.088.", "In its projected form, r²SCAN sees the spin density only along the direction that is being tested, so a tilt of the spins away from that direction has no exchange field. Symmetry lets the spins cant when they lie along some of these directions. The projected form leaves out the energy of that canting, which can exceed the whole anisotropy, and reverse its sign. Second variation in the multicollinear form, which includes canting but can also give an ion a false anisotropy, above all one of spin ½, would make the whole energy along a less that along c −0.224 meV per magnetic atom, in place of −0.244.", "The finest k-mesh has 432 points, with a smearing of 0.05 eV. The directions are compared by their free energies at that smearing. The PAW data and the cutoff, of 528 eV, are the defaults of the DFT code.", "The remaining notes are on the crystal's structure and ground state.", "Without a U, the gap in r²SCAN of a compound with moments on an open d shell can be several times too narrow."]}, "run_times": {"this_property": ["r²SCAN single point (14 atoms, 54 k-points, spin-polarised): 29 s on 4 vCPUs (Intel Xeon).", "NumPy and SciPy, dipolar sum over the spin density: 14 s on 4 vCPUs (Intel Xeon).", "r²SCAN single point with force-theorem magnetic anisotropy, continued from the converged state, 2 runs (14 atoms, 54 k-points, 432-point k-mesh for the non-self-consistent bands, spin-polarised): 3.9 to 5.5 min each on 4 vCPUs (Intel Xeon).", "Together these used 41 vCPU-minutes."]}}